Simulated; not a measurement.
{"formula": "NaLaTi2O6", "space_group": "R3", "property": "spin–orbit splittings at the band edges", "method": {"name": "r²SCAN with spin–orbit coupling", "program": "dft", "known_error": "In our tests on 11 semiconductors with no atom heavier than tellurium, r²SCAN's split-off energies were typically 5% under the measured ones (in Carrier and Wei, arXiv:cond-mat/0403409), while its gaps are usually too narrow, and its spin splittings have had only one test against measurement (Sakano et al., arXiv:1205.3005)."}, "notes": ["The bands, and so the gap, were made self-consistent with spin–orbit coupling, with no atom moved.", "Coordinates of k are in the reciprocal axes of the conventional cell.", "The remaining notes are on the crystal's structure and ground state.", "The gap in r²SCAN is typically 20 to 30% too narrow, by our tests."], "structure": {"cell": {"a": 5.469, "c": 13.383}, "sites": [["Na", "3a", 0, 0, 0], ["La", "3a", 0, 0, 0.4973], ["Ti", "3a", 0, 0, 0.2474], ["Ti", "3a", 0, 0, 0.7461], ["O", "9b", 0.1118, 0.7779, 0.8221], ["O", "9b", 0.1138, 0.3342, 0.3221]], "relaxed_in": "r²SCAN", "starting_structure": "a calculated one, made by putting other elements into a structure from the Materials Project or the Crystallography Open Database and relaxing it with the learned potential PET-OMat"}, "values": {"r²SCAN_gap_without_the_coupling_eV": 2.71, "r²SCAN_gap_with_the_coupling_eV": 2.7, "valence_top_at": "zone-boundary point k = (0, 0.5, 1)", "conduction_bottom_at": "near k = (0, 0, 0.04)", "valence_spin_splitting_meV": 0, "valence_spin_splitting_coefficient_α_eV_Å": "under 0.05", "conduction_spin_splitting_meV": 8, "conduction_spin_splitting_coefficient_α_eV_Å": 0.2}, "ground_state": {"method": "r²SCAN", "program": "dft", "energy_above_hull_meV_per_atom": 23, "magnetic_order": "none"}, "notes_on_the_results": {"notes": ["Without the coupling, the conduction edge at Γ has three levels within 77 meV. With it, the second pair of levels there lies 12 meV higher than the first, and the third 88 meV higher. The closest fit to one threefold level has a split-off energy of 22 meV. That doesn't count as a value, since they may be unrelated f levels of La.", "Without the coupling, the valence edge isn't a threefold level that lies clear of the other bands, so it gets no split-off energy.", "Spins at the valence edge: the band's two branches lie within 1 meV of each other. Near the zone-boundary point k = (0, 0.5, 1) they have no splitting that is linear in k, or one with a coefficient under 0.05 eV Å. The fit gives about 0.021, which is too small to be resolved here.", "Spins at the conduction edge: the band's two branches lie 8.0 meV apart. The edge lies 0.020 Å⁻¹ from Γ, where time reversal makes them meet, and 2.0 meV lower than the band there. Near Γ they part by 2αk, with a linear coefficient α of 0.20 eV Å along [0 0 1] and next to nothing across it. The spins keep mostly to one axis, along [0 0 1]. Their component along it makes up 100% of their squared length, with each direction of k weighted by its splitting squared. Rashba's pattern makes up 0% of the spins' squared length, with the same weights.", "The remaining notes are on the crystal's structure and ground state.", "The crystal lies 23 meV per atom above another structure of this formula, one from our own calculations in space group Pmc2_1."]}, "run_times": {"this_property": ["r²SCAN+SOC single point with band energies (10 atoms, 98 k-points, with a search for the band edges over many further k-points): 18 s on 16 vCPUs (Intel Xeon)."]}}